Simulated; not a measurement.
{"what": "the Sb 3d and O 1s XPS lines at a defect", "defect": "a dangling bond on Si, backed by three O", "passivant": "Sb in place of the Si", "place": "3.1 Å into the amorphous SiO₂ from interface 1, Si(001) under SiO₂", "stack": "SiO₂ on Si(001)", "series": ["XPS lines: one dangling bond's passivants (at H139, a dangling bond on Si, backed by three O) in a stack of SiO₂ on Si(001), by the passivant", "XPS lines: Sb in place of the Si on the dangling bonds in a stack of SiO₂ on Si(001)"], "model": "The clean cell has 258 atoms and is 12.2 × 12.2 Å in the plane. It repeats 18 Å of Si and 12 Å of amorphous SiO₂, with no vacuum. In the plane the Si has r²SCAN's lattice constant (a = 5.444 Å). The film is one small, fully bonded network of about 2.3 g/cm³, which stands in for the glass. The channel's atoms with one, two and three bonds to O number 2, 6 and 2 at interface 1, and 4, 5 and 2 at interface 2. The cell is one of 48 networks that were annealed by switching bonds under a model of springs, with six H atoms on chosen sorts of site. The learned potential PET-MAD relaxed the lowest, and r²SCAN chose among eight for a low energy, a clean gap, a small field in the channel and a usual density. The cell was aged until 47 anneals and pushes with PET-MAD proposed nothing that r²SCAN put 0.01 eV lower. r²SCAN then relaxed its atoms and its period. A real interface has many local structures, and this is only one.", "method": "XPS binding energies by ΔSCF in VASP 6.6.1, with plane waves to 420 eV and PAW potentials, in the screened hybrid HSE06, the meta-GGA r²SCAN and the GGA PBEsol, each self-consistent. A binding energy is the total energy with one core electron taken from one atom, less the ground state's, with the atoms held. The valence electrons relax about the hole. The hole is spherical and has no spin, and the other core electrons are frozen, so there are no multiplets, spin–orbit splittings, satellites or widths. The structures were relaxed beforehand in our DFT code's HSE06. The runs have the one k-point (¼, ¼, ¼). The electron leaves the cell, and the hole's periodic images are removed by this study's own solution of Komsa and Pasquarello's model, with the layers' calculated optical permittivities. That leaves a lone hole at its nearest interface, with the thick layer on each side going on for ever, and with any layer of under 8.5 Å between them as it is. No layer has free carriers. The defect has the lowest form that a search found near its site, from starts that were built by rule or proposed by learned potentials. It's named as it was built, and its bonds show what it became. Only a few of the added and near atoms have a hole. Most near ones were picked for a bond to an added atom or for the largest change of their potential in our DFT code, so they aren't typical. Each charge has the spin that a search for lower electronic states found in our DFT code, and keeps it with the hole. Of the charges that stayed at the defect, those given are up to three that HSE06 has lowest as the Fermi level crosses the gap of Si, with the one at its top, and the neutral one of a bare O vacancy. None under −4 was tried, and those over +4 only for some impurities and added protons. The defect's own images are removed by that model too, with static permittivities, and its cell is lined up with the clean stack at the far atoms. The PAW files are H, O, Sb_d_GW and Si_GW. VASP's warning from BRMIX comes once, as a charged cell's run starts from neutral atoms' densities, and is harmless there. Where mixing didn't settle, a run went on by direct minimisation, and any error from FEXCP is that first try's.", "known_errors": "Against measurements, this study's HSE06 values (r²SCAN's at metals) were off on average by 0.32 eV (28.4%) in 55 shifts of atoms at interfaces or defects (with the right sign in 50 of the 51 of 0.3 eV or more), 0.33 eV (12.1%) in 16 shifts between layers (with the right sign in 16 of the 16 of 0.3 eV or more) and 0.42 eV (42% of a typical shift of 1 eV) in 38 lines counted from another element's or from a metal's Fermi level. Our marks are 25% with nine right signs in ten for each of the first two groups, and 0.5 eV for the third. By those, the first misses. Without GeO₂'s values, whose miss led us to change Ge's PAW file, the first group was 0.29 eV (26.6%) off, and the first misses. 49 more measured values have no calculated one. A measured peak's assignment to a bonding is itself often inferred, and some were measured on another shell, as Ga's and Ge's 3d. Of the shifts in the first two groups, O's 12 were 0.50 eV (32.1%) off. As a test of the frozen core, HSE06's shifts between gas molecules were set against all-electron ΔSCF in PySCF: Sb 3d was, in one shift, 0.10 eV (3%) too large; O 1s was, on average over 15 shifts, 0.02 eV (1%) off. In r²SCAN, a cell of twice the area moved six shifts in three clean stacks by up to 0.04 eV (4% of a shift of 1 eV), and a 4 × 4 mesh of k-points by up to 0.01. A shift between two layers includes this model's interface dipole. Its error can only be judged from the band offsets, which have the functional's own error too. In our DFT code's HSE06 its barrier for holes from Si into amorphous SiO₂, as a mean over its interfaces, is 0.74 eV (17%) under the median of 4 laboratories' measurements. Over this study's defects the size checks average 0.02, 0.03 and 0.07 eV at charges 0, ±1 and ±2 (about 9, 3 and 6% of the initial-state changes), though far-reaching forms have none. At ±3 and ±4, where few have one, the correction for the defect's images averages 0.4 eV (25%). No higher charge has one, so those are the least sure. ", "notes": ["A hole and its periodic images can pull an empty level under the filled ones, and the lowest state then has electrons in that level, which sudden photoemission need not put there. Where that happened or was likely, or the run didn't settle, the value is instead that of the state which direct minimisation reaches from the ground state's orbitals, with no empty bands, of which VASP warns. That is so in r²SCAN and PBEsol for Sb259 in charge 0."], "conventions": "A shift is positive where the binding energy is higher, and counts from a layer's mean line in the clean stack: O 1s from that of the amorphous SiO₂. A mean line is that of the layer's regular inner atoms, with their mean initial state and the mean screening of up to three of them. A shift's initial-state part is that of the core's Kohn–Sham level in the ground state, and its final-state part is the rest, which comes from how the hole is screened. Each binding energy is calculated as a difference from the same line in a gas, and put on an absolute scale by the measured O 1s at 539.9 eV in H₂O (as given in Huang, J. Chem. Theory Comput., 20, 7990, 2024). A shift uses no measured value. The valence edge of Si is its bulk's, at the layer's middle in the clean stack, in each functional's own bands, and a crystal's includes spin–orbit coupling. Its distance from this cell's last filled level is our DFT code's, with r²SCAN's for PBEsol. A measurement from the Fermi level is higher by that level's height over the edge. An IAO charge is an atom's charge in our DFT code's intrinsic atomic orbitals, in HSE06, without the hole. Atoms keep their numbers in the clean stack. A depth counts from the plane that divides two layers, which an interface's own atoms can lie on either side of. Both interfaces are Si(001) under SiO₂. Added atoms follow the last. A change is an atom's binding energy with the defect, less its own in the clean stack. Places in Å count from the defect's centre, with z across the layers.", "mean_lines_of_the_clean_stack": [{"line": "O 1s", "layer": "amorphous SiO₂", "inner_atoms": 42, "of_which_a_hole_counts_in_the_mean": 3, "shift_eV": "the zero", "O 1s binding energy from the valence edge of Si, eV": {"HSE06": 532.3, "r²SCAN": 532.63, "PBEsol": 532.79}, "standard_deviation_of_their_initial_state_shifts_in_PBEsol_eV": 0.1, "slope_of_the_layer's_initial_state_shifts_along_z_in_PBEsol_eV_per_nm": 0.11, "part of the line that is screening by the other layers, in the continuum model, eV": -0.22}], "the_same_atoms_in_the_clean_stack": [{"atom": "O241", "place": "3.8 Å into the amorphous SiO₂ from interface 1", "bonds_angstrom": {"Si167": 1.606, "Si138": 1.616}, "bond_angles_degrees": [159], "iao_charge": -0.92, "O 1s shift, eV": {"HSE06": -0.16, "r²SCAN": -0.15, "PBEsol": -0.15}, "parts_of_PBEsol's_shift_eV": {"initial_state": -0.03, "final_state": -0.12}}, {"atom": "O176", "place": "1.9 Å into the amorphous SiO₂ from interface 1", "bonds_angstrom": {"Si148": 1.635, "Si138": 1.642}, "bond_angles_degrees": [136], "iao_charge": -0.92, "O 1s shift, eV": {"HSE06": -0.65, "r²SCAN": -0.65, "PBEsol": -0.66}, "parts_of_PBEsol's_shift_eV": {"initial_state": -0.01, "final_state": -0.65}}], "with_the_defect": [{"charge": "0", "net_spin_moment_mu_B": 0, "Fermi levels at which our DFT code's HSE06 has it lowest of the charges that stayed at the defect, in eV over the valence edge of Si where that layer comes nearest, in a gap of 1.13 eV": [0.0, 1.13], "place": "3.0 Å into the amorphous SiO₂ from interface 1", "new_bonds_angstrom": {"O176–Sb259": 1.98, "O177–Sb259": 1.93, "O241–Sb259": 1.92}, "atoms_with_a_hole": [{"atom": "Sb259", "which": "added", "place": "3.0 Å into the amorphous SiO₂ from interface 1", "bonds_angstrom": {"O241": 1.924, "O177": 1.93, "O176": 1.977}, "bond_angles_degrees": [93, 94, 95], "iao_charge": 1.58, "Sb 3d binding energy from the valence edge of Si, less that of gaseous SbH₃ from the vacuum, eV": {"HSE06": -4.86, "r²SCAN": -4.7, "PBEsol": -4.7}}, {"atom": "O241", "which": "bonded to the added Sb", "place": "3.8 Å into the amorphous SiO₂ from interface 1", "bonds_angstrom": {"Si167": 1.593, "Sb259": 1.924}, "bond_angles_degrees": [170], "iao_charge": -0.94, "O 1s shift, eV": {"HSE06": -1.09, "r²SCAN": -1.08, "PBEsol": -1.05}, "parts_of_PBEsol's_shift_eV": {"initial_state": -0.33, "final_state": -0.72}, "change_eV": {"HSE06": -0.93, "r²SCAN": -0.93, "PBEsol": -0.9}, "parts_of_PBEsol's_change_eV": {"initial_state": -0.3, "final_state": -0.6}}, {"atom": "O176", "which": "bonded to the added Sb", "place": "1.7 Å into the amorphous SiO₂ from interface 1", "bonds_angstrom": {"Si148": 1.621, "Sb259": 1.977}, "bond_angles_degrees": [135], "iao_charge": -0.93, "O 1s shift, eV": {"HSE06": -1.52, "r²SCAN": -1.52, "PBEsol": -1.49}, "parts_of_PBEsol's_shift_eV": {"initial_state": -0.26, "final_state": -1.23}, "change_eV": {"HSE06": -0.87, "r²SCAN": -0.87, "PBEsol": -0.83}, "parts_of_PBEsol's_change_eV": {"initial_state": -0.25, "final_state": -0.58}}], "near_atoms_angstrom": {"Sb259": [0.0, 0.0, 0.0], "O241": [1.26, -1.19, 0.83], "O177": [0.25, 1.37, 1.34], "O176": [1.3, 0.8, -1.25], "Si148": [1.64, 2.31, -1.75], "Si157": [1.34, 2.06, 2.28], "H141": [-0.48, -3.41, 0.15], "O140": [-1.22, -3.17, 0.72], "Si167": [2.31, -2.0, 1.71], "O256": [-1.63, 1.7, -2.71], "O207": [0.25, 3.2, -1.71], "O247": [-2.16, 2.91, -0.49], "O182": [-0.63, -0.42, -3.6], "Si166": [-1.36, 3.06, -1.89], "O208": [2.85, 1.97, 1.67], "O183": [0.15, -2.79, -2.75], "O232": [2.67, 3.06, -0.76]}, "PBEsol's initial-state changes of the near atoms' lines, with no hole, eV": {"O241 1s": -0.3, "O177 1s": -0.22, "O176 1s": -0.25, "Si148 2p": -0.23, "Si157 2p": -0.2, "O140 1s": 0.13, "Si167 2p": -0.22, "O256 1s": 0.07, "O207 1s": -0.05, "O247 1s": 0.09, "O182 1s": 0.04, "Si166 2p": 0.02, "O208 1s": -0.12, "O183 1s": 0.06, "O232 1s": -0.1}}], "agreement_of_the_functionals_on_the_changes": {"margin": 0.1, "all methods": {"on_each_atom's_sign": {"agree": 2, "disagree": 0}, "on_each_pair's_order": {"agree": 0, "disagree": 0, "too_close_to_tell": 1}}, "r²SCAN against HSE06": {"on_each_atom's_sign": {"agree": 2, "disagree": 0}, "on_each_pair's_order": {"agree": 0, "disagree": 0, "too_close_to_tell": 1}, "mean_difference": 0.0, "mean_absolute_difference_as_percent_of_the_mean_size": 0.0, "mean_absolute_difference_in_changes_between_atoms_as_percent_of_their_mean_size": null}, "PBEsol against HSE06": {"on_each_atom's_sign": {"agree": 2, "disagree": 0}, "on_each_pair's_order": {"agree": 0, "disagree": 0, "too_close_to_tell": 1}, "mean_difference": 0.035, "mean_absolute_difference_as_percent_of_the_mean_size": 3.9, "mean_absolute_difference_in_changes_between_atoms_as_percent_of_their_mean_size": null}}, "median minutes for one hole on 32 CPUs, with each functional starting from the last one's orbitals": {"PBEsol": 4.7, "r²SCAN": 7.3, "HSE06": 23.7}, "run_times": ["single points of the ground state in VASP, in PBEsol, then r²SCAN, then HSE06, 2 runs (257 to 258 atoms): 2,171 to 5,320 s each on 32 vCPUs (Intel Xeon).", "single points with a core hole in VASP, in PBEsol, then r²SCAN, then HSE06, 8 runs (257 to 258 atoms): 1,548 to 3,737 s each on 32 vCPUs (AMD EPYC).", "single points with a core hole and no empty bands in VASP, from PBEsol's ground state, in PBEsol, then r²SCAN (257 atoms): 1,379 s on 32 vCPUs (AMD EPYC)."]}